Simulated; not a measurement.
{"formula": "K4AgCd3F12", "space_group": "Im-3m", "property": "electric field gradients and quadrupole couplings", "method": {"name": "r²SCAN", "program": "dft", "known_error": "In our tests on 74 crystals, none a known magnet or with a U, 83 quadrupole couplings lay typically 10% from the measured ones, but small ones can be far off, and in four salts with nearly degenerate d orbitals Fe's Mössbauer splittings were mostly 1.6 to 3 times too large."}, "notes": ["The gradients are for atoms at rest. Vzz is the tensor's principal value of largest size. A coupling is the size of eQVzz/h, for the isotope's tabulated quadrupole moment Q (Stone, IAEA, INDC(NDS)-0833, 2021). A site's number counts its element's sites in the structure's order.", "The remaining notes are on the crystal's structure and ground state.", "r²SCAN can choose the wrong magnetic order, or give one to a crystal that really has none."], "caution": "Some of these results are doubtful; see the notes after them.", "values": {"sites": {"K": {"Vzz_1e21_V_per_m2": 0.25, "asymmetry": 0.98, "isotope": "39K", "quadrupole_coupling_size_MHz": 0.367, "highest_NQR_line_MHz": 0.211}, "Ag": {"Vzz_1e21_V_per_m2": 27.3, "asymmetry": 0.0}, "Cd": {"Vzz_1e21_V_per_m2": 6.51, "asymmetry": 0.0}, "F1": {"Vzz_1e21_V_per_m2": 7.82, "asymmetry": 0.0}, "F2": {"Vzz_1e21_V_per_m2": 13.1, "asymmetry": 0.0}}}, "structure": {"cell": {"a": 8.759}, "sites": [["K", "8c", 0.25, 0.25, 0.25], ["Ag", "2a", 0, 0, 0], ["Cd", "6b", 0, 0.5, 0.5], ["F", "12d", 0.25, 0, 0.5], ["F", "12e", 0.2499, 0, 0]], "relaxed_in": "r²SCAN", "starting_structure": "a calculated one from the Alexandria database"}, "ground_state": {"method": "r²SCAN", "program": "dft", "energy_above_hull_meV_per_atom": 42, "magnetic_order": "antiferromagnetic"}, "notes_on_the_results": {"notes": ["The gradients are those of the magnetic state, whose order, uneven filling of the orbitals or slight distortion can give a site a gradient or an asymmetry that the structure's symmetry forbids. Where it makes a site's atoms differ, the largest is given. Vzz runs from +4.24 to +6.51 at Cd, from +7.54 to +7.82 at F1 and from +8.1 to +13.1 at F2. An NQR line leaves out the hyperfine field of that order, which would split it.", "Where the asymmetry is near 1, Vzz's sign and axis say little.", "The remaining notes are on the crystal's structure and ground state.", "A distortion to a lower symmetry strains the crystal by up to 1.4% and shifts atoms by up to 0.08 Å, which is averaged out in the structure that is given.", "Without a U, the gap in r²SCAN of a compound with moments on an open d shell can be several times too narrow."]}, "run_times": {"this_property": ["r²SCAN single point with electric field gradients (40 atoms, 60 k-points, spin-polarised): 38 s on 16 vCPUs (Intel Xeon)."]}}